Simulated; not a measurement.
{"formula": "Ca2Ir2ZnGa3", "space_group": "Cm", "property": "plasma frequency and Fermi velocity", "method": {"name": "r²SCAN", "program": "The DFT code and BoltzTraP2 26.3.1", "known_error": "In our tests on 28 metals, its plasma frequencies missed the measured ones by 13% in the median and were mostly too high, most of all in the magnets Fe and FeSn, at 1.7 and 2.6 times the measured."}, "notes": ["BoltzTraP2 interpolated the bands from 1022 irreducible k-points. The sums over the Fermi surface are at 300 K, without spin–orbit coupling. The plasma frequency is Drude's, unscreened. All electrons are taken to have one mean free path λ, which isn't calculated. Correlations that make electrons heavier are left out."], "structure": {"cell": {"a": 10.48, "b": 4.149, "c": 7.089, "beta": 90.62}, "sites": [["Ca", "2a", 0, 0, 0], ["Ca", "2a", 0.127, 0, 0.5044], ["Ir", "2a", 0.2766, 0, 0.9985], ["Ir", "2a", 0.8479, 0, 0.5159], ["Zn", "2a", 0.402, 0, 0.3113], ["Ga", "2a", 0.411, 0, 0.6971], ["Ga", "2a", 0.7144, 0, 0.8121], ["Ga", "2a", 0.7329, 0, 0.201]], "relaxed_in": "r²SCAN", "starting_structure": "a calculated one from the Open Quantum Materials Database"}, "values": {"plasma_frequency_eV": 4.33, "rms_fermi_velocity_1e5_m_per_s": 5.41, "resistivity_times_mean_free_path_1e-16_ohm_m2": 15.5, "lowest_plasma_frequency_eV": 2.01, "highest_plasma_frequency_eV": 5.25, "resistivity_times_mean_free_path_along_best_axis_1e-16_ohm_m2": 10.1, "resistivity_times_mean_free_path_along_worst_axis_1e-16_ohm_m2": 57.7}, "ground_state": {"method": "r²SCAN", "program": "dft", "energy_above_hull_meV_per_atom": 39, "magnetic_order": "none"}, "notes_on_the_results": {"notes": ["The plasma frequency is 5.25 eV along b, 4.96 normal to the ab plane and 2.01 along a, with a root mean square of 4.33. On their own k-mesh, these sums have 0.47 states per eV and atom at the Fermi level.", "The resistivity times λ is 10.1 × 10⁻¹⁶ Ω m² along b, 12.8 normal to the ab plane and 57.7 along a, with a harmonic mean of 15.5."]}, "run_times": {"this_property": ["r²SCAN single point with band energies, 5 runs (8 atoms, 288 k-points): from 15 s (bands at 148 k-points) to 28 s (bands at 1,022 k-points) on 16 vCPUs (AMD EPYC), summing to 1.9 min.", "BoltzTraP2, band interpolation and Boltzmann transport, 3 runs (8 atoms): from 4 s (5 bands, 148 irreducible k-points) to 6 s (6 bands, 1,022 irreducible k-points) on 4 vCPUs (Intel Xeon), summing to 15 s.", "Together these used 31 vCPU-minutes."]}}